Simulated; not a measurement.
{"formula": "Ba3Bi2O7", "space_group": "I4/mmm", "property": "plasma frequency and Fermi velocity", "method": {"name": "r²SCAN", "program": "The DFT code and BoltzTraP2 26.3.1", "known_error": "In our tests on 28 metals, its plasma frequencies missed the measured ones by 13% in the median and were mostly too high, most of all in the magnets Fe and FeSn, at 1.7 and 2.6 times the measured."}, "notes": ["BoltzTraP2 interpolated the bands from 244 irreducible k-points. The sums over the Fermi surface are at 300 K, without spin–orbit coupling. The plasma frequency is Drude's, unscreened. All electrons are taken to have one mean free path λ, which isn't calculated. Correlations that make electrons heavier are left out."], "caution": "Some of these results are doubtful; see the notes after them.", "structure": {"cell": {"a": 4.376, "c": 22.163}, "sites": [["Ba", "2a", 0, 0, 0], ["Ba", "4e", 0, 0, 0.186], ["Bi", "4e", 0, 0, 0.3998], ["O", "2b", 0, 0, 0.5], ["O", "4e", 0, 0, 0.3006], ["O", "8g", 0, 0.5, 0.0987]], "relaxed_in": "r²SCAN", "starting_structure": "a calculated one from the Alexandria database"}, "values": {"plasma_frequency_eV": 2.89, "rms_fermi_velocity_1e5_m_per_s": 6.16, "resistivity_times_mean_free_path_1e-16_ohm_m2": 38.2, "lowest_plasma_frequency_eV": 0.07, "highest_plasma_frequency_eV": 3.54, "resistivity_times_mean_free_path_along_best_axis_1e-16_ohm_m2": 25.5, "resistivity_times_mean_free_path_along_worst_axis_1e-16_ohm_m2": null}, "ground_state": {"method": "r²SCAN", "program": "dft", "energy_above_hull_meV_per_atom": 21, "magnetic_order": "none"}, "notes_on_the_results": {"notes": ["The plasma frequency is 3.54 eV in the ab plane and 0.07 along c, with a root mean square of 2.89. On their own k-mesh, these sums have 0.15 states per eV and atom at the Fermi level.", "The resistivity times λ is 25.5 × 10⁻¹⁶ Ω m² in the ab plane and 56000 along c, with a harmonic mean of 38.2. A product of over 999 isn't given as a value, since it is only rough, and the k-mesh's noise can make it far too low.", "A plasma frequency under 0.2 eV may be mostly the k-mesh's noise.", "The remaining notes are on the crystal's structure and ground state.", "The crystal lies 21 meV per atom above another structure of this formula, one built by analogy with a form of Ba₃Sn₂O₇, in space group P2_1/m.", "By the formula's charges, its Bi has a partly filled s shell, so in the real crystal those ions may split into two valences and open a gap. In our tests BaBiO₃, SrBiO₃ and BiO₂ were metals with one Bi site, but had gaps in lower forms with two."]}, "run_times": {"this_property": ["r²SCAN single point with band energies (12 atoms, 243 k-points, bands at 60 k-points): 18 s on 4 vCPUs (AMD EPYC).", "r²SCAN single point with band energies, 4 runs (12 atoms, 243 k-points): from 10 s (bands at 108 k-points) to 18 s (bands at 320 k-points) on 16 vCPUs (AMD EPYC), summing to 58 s.", "BoltzTraP2, band interpolation and Boltzmann transport, 3 runs (12 atoms, 2 bands): from 4 s (60 irreducible k-points) to 4 s (244 irreducible k-points) on 4 vCPUs (AMD EPYC), summing to 12 s.", "Together these used 17 vCPU-minutes."]}}